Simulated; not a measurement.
{"material": "amorphous Ge₃₉Se₄₀Te₂₁", "family": "selector and phase-change alloys", "design": {"base": "Se", "second": "Ge", "second_percent": 39, "third": "Te", "third_percent": 21, "fourth": null, "fourth_percent": 0}, "nominal_atomic_percent": {"Ge": 39.0, "Se": 40.0, "Te": 21.0}, "method": "One cell of this glass, which learned potentials quenched from the melt and DFT then relaxed. One cell's values scatter about the glass's. The melts were cooled under a load, which was chosen to bring six trial glasses near their measured densities. So fast a quench leaves more disorder than a real glass has, and the composition may really crystallise or unmix. VASP then calculated the cells in r²SCAN+rVV10 at one k-point, without spin. A learned potential proposes how the ions follow a strain or a field, and directions in which it slides are pinned. That can leave one cell's modulus a fifth too high. The moduli are Voigt's averages, an upper bound. Neighbours are counted within 0.4 Å of the sum of their covalent radii but not across four-membered rings, and their means are over the atoms. The mean bond length averages each kind of bond's median. The formation energy is from the elements' crystals and molecules, with no correction. The electrons' responses are plain r²SCAN's. The spectrum is of independent electrons on a finer mesh, with the empty bands raised by HSE06's shift. Tauc's line is fitted where α is 100,000 to 400,000 per cm. The index is at 1550 nm, from that spectrum alone. The index leaves out the defects' absorption, below the Tauc gap or under 0.25 eV in r²SCAN. A nearly gapless cell's index can be a fifth from the others'.", "check_against_measurements": {"summary": "Against measurements on chalcogenide films and glasses, this method's mean error, and its root-mean-square error in a change, were: density 3% low and 4% (32 cases, and 1 with no value); Young's modulus 14% low and 20% (32 cases); index 7% high and 11% (18 cases); dielectric constant κ 4% high and 24% (8 cases, and 2 with no value); Tauc gap 22% low and 29% (27 cases). Over amorphous materials of all sorts, they were 1% high and 2% for 50 bond lengths, and 1% high and 13% for 53 coordination numbers. Between like materials the Tauc gap did no better than predicting no change. There were too few cases to judge dielectric constant κ. No formation energy or thermal conductivity was compared.", "properties": {"density": {"bar": "met", "least_change_taken_as_resolved": "10%"}, "Young's modulus": {"bar": "missed, with an error in a change of 20%, against a bar of 13% and 44% for predicting no change", "least_change_taken_as_resolved": "22%"}, "refractive index": {"bar": "missed, with an error in a change of 11%, against a bar of 3.5% and 22% for predicting no change", "least_change_taken_as_resolved": "13%"}, "mean bond length": {"bar": "missed, with an error in a change of 2.7% among films, against a bar of 2% and 22% for predicting no change", "least_change_taken_as_resolved": "4%"}, "mean coordination number": {"bar": "missed, with an error in a change of 13% (15% among films), against a bar of 10% and 69% for predicting no change", "least_change_taken_as_resolved": "17%"}}, "failed": {"Tauc gap, between like materials": "an error in a change of 29%, against a bar of 9% and 24% for predicting no change"}}, "atoms_in_the_cell": {"Ge": 39, "Se": 40, "Te": 21}, "density_g_per_cm3": 4.833, "youngs_modulus_gpa": 21.9, "mean_coordination": 2.78, "mean_bond_length_angstrom": 2.501, "formation_energy_ev_per_atom": -0.099, "bulk_modulus_gpa": 17.742, "shear_modulus_gpa": 8.461, "failures": [], "structure_from_the_learned_potential": {"cubic_cell_side_angstrom": 14.319, "positions_angstrom": {"Ge": [[0.806, 11.635, 12.35], [3.143, 9.04, 3.054], [3.661, 1.65, 0.489], [0.183, 6.981, 12.776], [10.699, 9.794, 4.619], [9.271, 4.964, 3.374], [4.438, 11.213, 11.016], [6.95, 1.714, 13.767], [11.514, 5.275, 9.833], [10.68, 13.277, 4.409], [2.634, 6.438, 7.389], [4.735, 11.495, 3.987], [2.212, 13.534, 6.034], [13.675, 5.282, 6.175], [11.698, 13.748, 12.165], [13.381, 11.727, 6.17], [6.824, 1.552, 2.839], [6.411, 7.333, 12.367], [12.876, 3.964, 2.214], [5.946, 6.091, 6.759], [0.147, 7.847, 1.394], [12.13, 10.511, 0.182], [7.549, 12.281, 9.245], [1.305, 0.794, 11.815], [9.803, 2.66, 4.388], [6.272, 3.989, 0.151], [9.179, 10.498, 2.69], [2.996, 0.386, 9.892], [10.631, 11.661, 7.685], [7.356, 10.406, 14.294], [12.472, 2.585, 11.883], [3.272, 3.089, 6.471], [6.608, 0.67, 10.439], [12.89, 8.398, 11.495], [7.921, 8.825, 9.015], [13.802, 1.538, 5.455], [9.034, 4.549, 7.323], [5.815, 7.355, 8.918], [2.887, 8.139, 11.035]], "Se": [[14.081, 13.421, 11.034], [1.336, 11.411, 6.669], [8.053, 0.961, 4.756], [0.116, 5.624, 0.456], [12.186, 1.278, 13.787], [1.49, 6.103, 11.06], [3.94, 5.943, 5.429], [0.448, 2.915, 11.251], [11.837, 4.883, 12.146], [8.215, 1.776, 11.786], [3.546, 12.551, 9.184], [12.171, 8.495, 1.469], [5.107, 6.059, 10.815], [6.559, 12.715, 11.433], [12.538, 11.494, 3.932], [3.049, 12.138, 12.893], [10.479, 2.803, 6.668], [1.866, 0.99, 7.728], [3.605, 8.38, 8.482], [2.992, 11.318, 2.358], [0.97, 14.292, 4.176], [4.717, 2.04, 10.096], [5.094, 0.279, 13.496], [2.829, 4.405, 8.542], [9.752, 11.634, 9.869], [7.764, 9.06, 11.549], [1.341, 8.792, 13.878], [8.347, 0.896, 1.144], [14.066, 11.898, 0.181], [4.425, 9.378, 5.041], [1.018, 8.095, 3.578], [11.579, 7.647, 9.645], [4.566, 13.22, 5.678], [6.369, 10.622, 8.157], [11.316, 9.931, 12.359], [9.133, 11.338, 5.893], [6.848, 3.9, 6.657], [7.502, 0.129, 8.309], [12.352, 10.037, 7.509], [9.211, 4.636, 9.674]], "Te": [[4.461, 7.27, 1.665], [10.347, 12.243, 1.016], [6.903, 11.984, 2.545], [0.38, 7.549, 6.964], [4.965, 8.984, 13.893], [11.257, 1.201, 10.12], [6.604, 4.189, 2.752], [9.672, 6.98, 6.568], [1.242, 0.85, 0.167], [1.088, 3.769, 4.882], [13.33, 3.987, 8.433], [11.977, 1.418, 3.377], [7.987, 5.62, 13.454], [7.376, 7.655, 5.221], [3.753, 4.134, 14.007], [12.011, 13.839, 7.024], [0.528, 9.851, 10.395], [10.52, 4.481, 1.089], [4.271, 0.931, 2.944], [12.119, 5.758, 4.135], [8.585, 8.451, 1.269]]}}, "structure_relaxed_by_dft": {"cubic_cell_side_angstrom": 14.389, "positions_angstrom": {"Ge": [[0.806, 11.841, 12.415], [3.229, 9.055, 3.025], [3.535, 1.703, 0.633], [0.282, 7.002, 12.826], [10.654, 9.888, 4.617], [9.377, 5.056, 3.418], [4.387, 11.499, 11.104], [6.922, 1.702, 13.931], [11.585, 5.27, 9.88], [10.653, 13.395, 4.535], [2.589, 6.32, 7.346], [4.851, 11.516, 4.012], [2.188, 13.534, 5.797], [13.664, 5.12, 6.134], [11.865, 13.781, 12.293], [13.436, 11.773, 6.131], [6.759, 1.662, 3.008], [6.415, 7.258, 12.342], [12.888, 3.765, 2.075], [5.954, 6.189, 6.718], [0.178, 7.853, 1.402], [12.202, 10.509, 0.204], [7.618, 12.329, 9.436], [1.541, 0.93, 12.209], [9.8, 2.682, 4.393], [6.241, 3.987, 0.202], [9.106, 10.503, 2.635], [2.979, 0.821, 9.944], [10.683, 11.695, 7.735], [7.604, 10.233, 13.922], [12.511, 2.587, 11.974], [3.223, 2.896, 6.356], [6.871, 0.765, 10.601], [13.008, 8.351, 11.548], [7.833, 8.919, 8.917], [13.964, 1.388, 5.344], [9.125, 4.613, 7.302], [5.743, 7.409, 8.871], [2.905, 8.261, 11.0]], "Se": [[14.268, 13.704, 11.193], [1.32, 11.468, 6.627], [7.98, 1.103, 4.943], [0.096, 5.652, 0.409], [12.156, 1.3, 13.9], [1.639, 6.151, 11.128], [3.963, 6.004, 5.387], [0.381, 2.962, 11.411], [11.786, 4.891, 12.206], [8.487, 1.645, 12.122], [3.446, 12.883, 9.378], [12.302, 8.588, 1.638], [5.175, 6.017, 10.738], [6.641, 12.885, 11.588], [12.477, 11.623, 3.914], [3.008, 12.195, 13.127], [10.552, 2.842, 6.669], [1.851, 0.918, 7.372], [3.486, 8.326, 8.442], [3.047, 11.352, 2.436], [0.835, 14.104, 3.954], [5.079, 2.163, 10.248], [5.002, 0.323, 13.697], [2.791, 4.271, 8.469], [9.829, 11.534, 9.938], [7.983, 8.845, 11.553], [1.318, 8.871, 13.977], [8.27, 0.925, 1.333], [14.038, 12.016, 0.139], [4.495, 9.375, 5.049], [1.158, 7.997, 3.558], [11.687, 7.653, 9.673], [4.558, 13.202, 5.694], [6.276, 10.777, 8.347], [11.369, 9.757, 12.509], [9.129, 11.44, 5.97], [6.921, 4.03, 6.63], [7.738, 0.085, 8.48], [12.431, 10.089, 7.507], [9.273, 4.655, 9.659]], "Te": [[4.76, 7.477, 1.62], [10.349, 12.198, 0.96], [6.947, 12.128, 2.585], [0.324, 7.408, 6.886], [5.004, 9.049, 13.767], [11.227, 1.154, 10.266], [6.638, 4.282, 2.801], [9.807, 7.019, 6.517], [1.0, 1.231, 0.478], [1.065, 3.724, 4.744], [13.464, 3.97, 8.541], [11.942, 1.367, 3.344], [7.967, 5.606, 13.551], [7.412, 7.946, 5.4], [3.718, 4.159, 14.151], [12.105, 13.888, 7.051], [0.523, 9.974, 10.516], [10.525, 4.5, 1.07], [4.233, 1.007, 3.07], [12.253, 5.682, 3.955], [8.637, 8.401, 1.192]]}}, "run_times": ["melt and quench on a learned NEP in LAMMPS, and an anneal on PET-MAD-S 1.6, 6 runs (100 atoms): 1,011 to 1,357 s each on 4 vCPUs (AMD EPYC, Intel Xeon).", "r²SCAN+rVV10 relaxation in VASP, 6 runs (100 atoms): 500 to 824 s each on 16 vCPUs (AMD EPYC, Intel Xeon).", "r²SCAN response to a field in VASP, 4 runs (100 atoms): 1,568 to 3,337 s each on 16 vCPUs (AMD EPYC, Intel Xeon).", "r²SCAN+rVV10 force constants in VASP, 4 runs (100 atoms): 409 to 766 s each on 16 vCPUs (AMD EPYC, Intel Xeon).", "r²SCAN+rVV10 elastic constants in VASP, 6 runs (100 atoms): 538 to 846 s each on 16 vCPUs (AMD EPYC, Intel Xeon).", "HSE06 levels in VASP, 4 runs (100 atoms): 243 to 286 s each on 16 vCPUs (AMD EPYC).", "r²SCAN optical spectrum in VASP, 4 runs (100 atoms): 351 to 716 s each on 16 vCPUs (AMD EPYC, Intel Xeon)."]}